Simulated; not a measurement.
{"material": "amorphous La₈₁Al₁₉ oxide", "nominal_atomic_percent": {"Al": 7.6, "La": 32.4, "O": 60.0}, "how_its_cells_were_made": "The learned potential PET-MAD-S 1.6 cooled 6 melts of about 100 atoms (starting temperature 3700 to 4200 K) at 80 to 92 K/ps, with its pressure corrected to DFT's, to 45% of their starting temperature, and then to 300 K in a few ps. VASP, in r²SCAN+rVV10 without spin, then relaxed each glass's atoms and volume at 0 K. Springs kept the hot anions from pairing. So fast a quench leaves more disorder than a real glass has, and the composition may really crystallise or unmix.", "cell": "Number 1 of 6. One cell's values scatter about the glass's.", "atoms_in_the_cell": {"Al": 8, "La": 32, "O": 60}, "structure": {"method": "A learned potential's quench, last relaxed in r²SCAN+rVV10 by our DFT code.", "cubic_cell_side_angstrom": 11.698, "positions_angstrom": {"Al": [[2.49, 1.05, 8.41], [1.7, 8.32, 4.22], [10.44, 9.23, 3.55], [0.17, 2.71, 2.2], [6.62, 0.83, 8.31], [9.55, 2.3, 11.66], [3.85, 9.56, 8.27], [5.33, 2.69, 3.54]], "La": [[6.07, 5.36, 0.6], [11.37, 5.3, 11.18], [11.61, 8.71, 9.95], [8.22, 9.38, 5.96], [9.08, 7.37, 1.48], [7.65, 4.2, 9.38], [5.08, 11.44, 5.92], [9.83, 0.27, 8.43], [6.91, 5.73, 4.41], [10.8, 0.81, 4.65], [0.98, 1.23, 11.32], [8.85, 3.53, 2.56], [3.28, 7.37, 10.66], [10.08, 6.53, 7.89], [0.95, 10.28, 6.66], [1.86, 6.68, 7.35], [2.98, 5.16, 2.57], [9.85, 10.9, 0.53], [7.39, 11.62, 2.98], [5.57, 9.02, 1.84], [4.44, 3.75, 6.42], [3.36, 3.79, 10.08], [5.82, 6.87, 7.82], [11.02, 5.65, 4.23], [2.61, 1.08, 3.13], [1.52, 9.55, 1.41], [8.09, 2.81, 6.15], [4.53, 8.04, 4.86], [6.48, 1.7, 0.04], [0.13, 3.29, 7.96], [7.61, 8.6, 10.19], [4.18, 11.06, 11.0]], "O": [[6.04, 3.04, 1.98], [0.15, 0.93, 2.31], [5.58, 1.7, 7.16], [1.81, 3.11, 1.82], [10.03, 4.5, 9.06], [11.12, 3.28, 3.65], [3.72, 3.34, 3.92], [5.65, 11.38, 1.06], [5.11, 0.97, 3.88], [6.67, 4.71, 7.23], [10.31, 1.22, 10.58], [0.51, 6.36, 9.28], [9.45, 10.12, 10.04], [4.21, 6.03, 6.01], [6.07, 0.27, 9.86], [7.98, 9.78, 1.35], [5.0, 6.49, 2.87], [8.51, 1.68, 4.12], [6.7, 6.24, 9.9], [3.36, 11.26, 7.87], [10.79, 9.12, 1.82], [1.22, 7.68, 11.66], [8.15, 8.02, 7.99], [2.34, 8.78, 8.75], [8.32, 3.54, 11.58], [3.03, 9.05, 3.28], [6.27, 10.01, 4.34], [3.73, 9.06, 0.48], [8.64, 1.25, 1.12], [10.59, 5.65, 1.87], [4.8, 9.19, 6.87], [11.46, 8.3, 7.5], [10.85, 3.07, 0.82], [5.63, 3.5, 10.6], [3.64, 5.74, 8.79], [1.54, 0.36, 5.04], [10.41, 10.85, 6.49], [10.28, 2.05, 6.71], [0.06, 5.3, 6.57], [0.34, 9.4, 4.21], [3.64, 5.36, 0.28], [0.76, 0.66, 8.44], [7.25, 11.28, 7.16], [1.01, 3.49, 10.23], [2.6, 0.04, 1.04], [8.92, 4.65, 4.86], [7.99, 1.91, 8.59], [7.75, 5.53, 2.24], [0.42, 10.6, 11.29], [2.31, 8.44, 5.85], [2.67, 2.7, 7.74], [9.75, 7.26, 10.79], [6.78, 7.56, 5.67], [9.41, 10.62, 3.87], [1.52, 6.63, 3.78], [4.93, 9.03, 9.57], [3.03, 1.29, 10.09], [6.66, 7.6, 0.52], [6.24, 3.49, 4.78], [9.6, 7.76, 4.06]]}}, "density": {"method": "The volume that VASP's r²SCAN+rVV10 gave after the learned potential's quench.", "known_error": "It was 4% from the measured density (root mean square) in 45 oxide glasses and dense films.", "g_per_cm3": 5.83}, "thermal_conductivity": {"method": "Calculated by the harmonic theory of Allen and Feldman, in r²SCAN+rVV10 without spin, by our plane-wave PAW DFT code. That relaxed the cell's atoms again at its volume, to 0.003 eV/Å, and found its force constants by perturbation theory, at 500 eV and Γ. They were interpolated to 4×4×4 wavevectors, with the long-ranged forces of the Born charges. A mode's diffusivity sums its couplings to the others by the heat flux, and we gave that sum's delta function a Gaussian's standard deviation of 0.84 meV, which is four spacings of the lower half of the modes. The modes have Bose–Einstein statistics, and the structure is frozen at every temperature. Anharmonicity, the long free paths of sound waves, any electrons' heat and a film's interfaces are left out.", "known_error": "It usually reads low, and it failed its check on films. For about 55 bulk oxide glasses at room temperature, it gave a median 0.8 of the measured value, and 0.65 to 1.1 for eight in ten. About a quarter of those were measured as diffusivities, which we multiplied by our own heat capacities. For 19 oxide and nitride films the median was 0.8 too, but that range was 0.5 to 1.6, and it predicted the changes between one laboratory's films no better than assuming none. In–Zn and In–Ga–Zn oxides read 0.45 to 0.75, and no oxide of Hf or Zr could be checked. Other temperatures are nearly unchecked, and the cold values can be much lower still, as Si₃N₄'s was at 100 K.", "at_300_k_w_per_m_k": 0.722, "along_x_y_and_z_at_300_k_w_per_m_k": [0.699, 0.743, 0.725], "by_temperature_w_per_m_k": {"100 K": 0.418, "150 K": 0.55, "200 K": 0.634, "250 K": 0.687, "300 K": 0.722, "400 K": 0.763, "500 K": 0.785, "600 K": 0.797}}, "dielectric_response": {"method": "Perturbation theory in r²SCAN+rVV10 by our DFT code, on a shifted 2×2×2 mesh, with the ions' part from the harmonic modes at Γ. One soft mode can dominate that part in a cell.", "known_error": "These weren't themselves checked against measurements. In 356 oxide cells both constants were a median 2% above those of a method in VASP, whose static constant erred by about 25% against measured oxides. That one was 1.6 to 1.8 times too high for five of nine films with much La or Zr, and only 0.4 to 0.6 of the four highest measured constants, those of Nb₂O₅, SrTa₂O₆, LaLuO₃ and a bismuth borate.", "electronic_dielectric_constant": 4.06, "static_dielectric_constant": 23.9, "mean_born_charges_e": {"Al": 2.58, "La": 4.03, "O": -2.49}}, "run_times": ["r²SCAN+rVV10 relaxation, perturbation theory with a field and Allen–Feldman sums in our DFT code (100 atoms): 642 s on 16 vCPUs (AMD EPYC)."]}